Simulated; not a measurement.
{"formula": "La6Bi3Te2Se", "space_group": "C2/m", "property": "plasma frequency and Fermi velocity", "method": {"name": "r²SCAN+rVV10", "program": "The DFT code and BoltzTraP2 26.3.1", "known_error": "In our tests on 28 metals, its plasma frequencies missed the measured ones by 13% in the median and were mostly too high, most of all in the magnets Fe and FeSn, at 1.7 and 2.6 times the measured."}, "notes": ["BoltzTraP2 interpolated the bands from 8493 irreducible k-points. The sums over the Fermi surface are at 300 K, without spin–orbit coupling. The plasma frequency is Drude's, unscreened. All electrons are taken to have one mean free path λ, which isn't calculated. Correlations that make electrons heavier are left out."], "values": {"plasma_frequency_eV": 3.07, "rms_fermi_velocity_1e5_m_per_s": 5.2, "resistivity_times_mean_free_path_1e-16_ohm_m2": 28.3, "lowest_plasma_frequency_eV": 2.91, "highest_plasma_frequency_eV": 3.33, "resistivity_times_mean_free_path_along_best_axis_1e-16_ohm_m2": 24.5, "resistivity_times_mean_free_path_along_worst_axis_1e-16_ohm_m2": 30.7}, "structure": {"cell": {"a": 19.946, "b": 4.597, "c": 9.151, "beta": 102.85}, "sites": [["La", "4i", 0.1607, 0, 0.5795], ["La", "4i", 0.1657, 0, 0.0848], ["La", "4i", 0.4983, 0, 0.7375], ["Bi", "2a", 0, 0, 0], ["Bi", "4i", 0.3306, 0, 0.6648], ["Te", "4i", 0.3341, 0, 0.1667], ["Se", "2c", 0, 0, 0.5]], "relaxed_in": "r²SCAN+rVV10", "starting_structure": "a calculated one from the Alexandria database"}, "ground_state": {"method": "r²SCAN+rVV10", "program": "dft", "energy_above_hull_meV_per_atom": 22, "magnetic_order": "none"}, "notes_on_the_results": {"notes": ["The plasma frequency is 3.33 eV at 11° from a, 2.95 along b and 2.91 at 11° from the normal to the ab plane, with a root mean square of 3.07. On their own k-mesh, these sums have 0.45 states per eV and atom at the Fermi level.", "The resistivity times λ is 24.5 × 10⁻¹⁶ Ω m² at 15° from a, 30.6 along b and 30.7 at 15° from the normal to the ab plane, with a harmonic mean of 28.3."]}, "run_times": {"this_property": ["r²SCAN+rVV10 single point with band energies, 17 runs (12 atoms, 135 k-points): from 20 s (bands at 58 k-points) to 2.1 min (bands at 1,400 k-points) on 16 vCPUs (AMD EPYC), summing to 23 min.", "BoltzTraP2, band interpolation and Boltzmann transport, 5 runs (12 atoms): from 4 s (5 bands, 58 irreducible k-points) to 56 s (6 bands, 2,799 irreducible k-points) on 4 vCPUs (AMD EPYC), summing to 77 s.", "BoltzTraP2, band interpolation and Boltzmann transport (12 atoms, 6 bands, 8,493 irreducible k-points): 3.4 min on 32 vCPUs (AMD EPYC).", "Together these used 8.0 vCPU-hours."]}}